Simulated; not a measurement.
{"formula": "Sr3Hf2O7", "space_group": "Ccce", "property": "elastic stiffness", "method": {"name": "r²SCAN, from the stresses under small strains with the atoms relaxed, at 0 K", "program": "dft", "known_error": "In our tests of r²SCAN on semiconductors and insulators without moments, the bulk modulus was typically 6% from the measured one (167 crystals), and the shear modulus 4%, mostly too high (57)."}, "notes": ["The values leave out spin–orbit coupling.", "The remaining notes are on the crystal's structure and ground state.", "The gap in r²SCAN is typically 20 to 30% too narrow, by our tests."], "caution": "Some of these results are doubtful; see the notes after them.", "values": {"bulk_modulus_GPa": null, "shear_modulus_GPa": null, "young_modulus_GPa": null, "poisson_ratio": null, "elastically_stable": null, "elastic_constants_GPa": null, "density_g_per_cm3": 6.96}, "structure": {"origin_choice": 2, "cell": {"a": 5.729, "b": 21.286, "c": 5.728}, "sites": [["Sr", "4a", 0, 0.25, 0.25], ["Sr", "8f", 0, 0.0615, 0.25], ["Hf", "8f", 0, 0.6516, 0.25], ["O", "4b", 0, 0.25, 0.75], ["O", "8f", 0, 0.5537, 0.25], ["O", "16i", 0.1992, 0.1532, 0.0507]], "relaxed_in": "r²SCAN", "starting_structure": "a calculated one from the Materials Project"}, "ground_state": {"method": "r²SCAN", "program": "dft", "energy_above_hull_meV_per_atom": 11, "magnetic_order": "none"}, "notes_on_the_results": {"notes": ["A strain of about 1% moves atoms by up to 0.27 Å, and that cell ends about 2 meV per atom below the relaxed crystal. So the crystal is unstable, or only a small barrier keeps it from a lower structure, and there are no reliable elastic constants. Atoms of the site O2, counting that element's sites in the structure's order, move furthest, one of them roughly along [20−1], under the strain ε₁ = +1%, ε₄ = +1.5% (x along a and y in the plane of a and b).", "A linear fit to the stresses all the same gives, in GPa, C₁₁ = 209, C₁₂ = 112, C₁₃ = 74.0, C₂₂ = 282, C₂₃ = 106, C₃₃ = 196, C₄₄ = 36.1, C₅₅ = 107, C₆₆ = 56.7 (atoms relaxed under strains of about 1%, x along a and y in the plane of a and b). Hill's mean of those gives a bulk modulus of 138 GPa and a shear modulus of 62.2 GPa. These numbers may be far off, and don't count as results.", "That fit includes the lower structure's stress, so its numbers aren't this crystal's."]}, "run_times": {"this_property": ["r²SCAN relaxation in a fixed cell for the elastic constants, 4 runs (24 atoms, 75 k-points): from 4 s (5 steps) to 4 s (7 steps) on one H100 GPU, summing to 16 s.", "r²SCAN relaxation in a fixed cell for the elastic constants, 2 runs (24 atoms, 75 k-points, 7 steps): 22 to 24 s each on 16 vCPUs (AMD EPYC).", "Together these used 12 vCPU-minutes and 16 s of an H100."]}}